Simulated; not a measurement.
{"formula": "PtAlGe", "space_group": "F-43m", "property": "relaxed structure and formation energy", "method": {"name": "r²SCAN", "program": "dft", "known_error": "On alloys and other crystals with few anions or none in our tests, it missed measured formation enthalpies by 0.05 eV per atom and volumes by 1.5% on average. Its competing phases and elements may have used any of our builds. Put on one zero, their energies agreed within 0.13 meV per atom in nine of ten, but about one magnetic run in fifty ended in another state."}, "notes": ["A learned potential took the relaxation's first steps, and DFT finished it. No distortion of lower symmetry was looked for, except any that an order of spins or orbitals brings, so the crystal may be unstable against one.", "The values with spin–orbit coupling rest on a further run, with no atom moved. All the others leave it out.", "The hull is built from a list of measured and predicted phases of these elements, in the same method. Most of those were relaxed by a learned potential and then loosely by DFT, which in a few left the potential's cell as it was.", "In our tests the cohesive energies of 22 transition metals missed by 0.4 eV per atom on average, and a compound carries its elements' errors in proportion.", "The states at the Fermi level are averaged over about 0.1 eV.", "The formation energy is relative to fcc Pt, fcc Al and diamond Ge.", "Our list of phases has no other structure of this formula, so none was compared."], "values": {"formation_energy_eV_per_atom": -0.685, "energy_above_hull_meV_per_atom": 55, "cohesive_energy_eV_per_atom": 5.07, "band_gap_eV": 0.0, "states_at_fermi_level_per_eV_per_atom": 0.34, "unenhanced_sommerfeld_coefficient_mJ_per_K2_per_mol_of_atoms": 0.81, "density_g_per_cm3": 9.4, "volume_Å3_per_atom": 17.34, "magnetic_order": "none", "formation_energy_with_spin_orbit_eV_per_atom": -0.68, "band_gap_with_spin_orbit_eV": 0.0, "states_at_fermi_level_with_spin_orbit_per_eV_per_atom": 0.32, "dimensions_of_bonding": 3, "is_polar": false, "nearest_neighbours_Å": {"Pt–Al": 2.57, "Pt–Ge": 2.57}, "neighbours": {"Pt": "4 Al at 2.57 Å and 4 Ge at 2.57 Å", "Al": "4 Pt at 2.57 Å and 6 Ge at 2.96 Å", "Ge": "4 Pt at 2.57 Å and 6 Al at 2.96 Å"}, "lowest_mixture_of_other_formulas": [{"formula": "PtAl", "space_group": "P2_13", "share_of_atoms": 0.667, "formation_energy_eV_per_atom": -1.11, "structure_is_from": "the Materials Project"}, {"formula": "Ge", "share_of_atoms": 0.333}], "energy_above_that_mixture_meV_per_atom": 55}, "structure": {"cell": {"a": 5.926}, "sites": [["Pt", "4a", 0, 0, 0], ["Al", "4c", 0.25, 0.25, 0.25], ["Ge", "4d", 0.75, 0.75, 0.75]], "relaxed_in": "r²SCAN", "before_relaxation": {"source": "a calculated one from the Alexandria database", "space_group": "F-43m", "cell": {"a": 5.979}, "sites": [["Pt", "4a", 0, 0, 0], ["Al", "4c", 0.25, 0.25, 0.25], ["Ge", "4d", 0.75, 0.75, 0.75]]}}, "notes_on_the_results": {"notes": ["The relaxed crystal is itself among the listed phases, one from Alexandria.", "No lower state came from starting with parallel spins."]}, "run_times": {"relaxation_and_ground_state": ["The learned potential PET-MAD, first guess at the structure, which DFT may not use (3 atoms): 11 s on 4 vCPUs (Intel Xeon).", "r²SCAN single point, 4 runs (3 atoms): from 4 s (9×9×9 k-mesh, light settings) to 6 s (9×9×9 k-mesh, spin-polarised, light settings) on 4 vCPUs (AMD EPYC), summing to 20 s.", "r²SCAN relaxation, 2 runs (3 atoms, 4 steps): 6 s (9×9×9 k-mesh) and 10 s (16×16×16 k-mesh) on 4 vCPUs (AMD EPYC).", "r²SCAN single point with band energies (3 atoms, 1,024 k-points, bands at 145 k-points): 6 s on 4 vCPUs (AMD EPYC).", "r²SCAN single point with density of states (3 atoms, 14×14×14 k-mesh): 11 s on 4 vCPUs (AMD EPYC).", "r²SCAN+SOC single point with density of states (3 atoms, 14×14×14 k-mesh): 9 s on 16 vCPUs (AMD EPYC).", "Together these used 6.7 vCPU-minutes."]}}